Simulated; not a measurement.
{"molecule": "Rh(CO)(PH3)", "what": "The cross section and rate for the ionisation of carbonyl(phosphine)rhodium by electrons, with its polarisability, in the gas", "formula": "CH3OPRh", "ligands": {"CO": "carbonyl", "PH3": "phosphine"}, "about": "Each species is calculated as one molecule in vacuum, in its lowest form found. Molecules are chosen to fill series, and some have never been made.", "series": ["The ions of M(CO)(PH3), in the gas", "The ions of Rh(CO)L (L neutral), in the gas"], "method": {"structure": "The lowest form found of the neutral, a doublet, from starts that the learned potential OrbMol-v2 proposed. It was relaxed in ωB97X-D3(BJ), in PySCF.", "cross_section": "The binary-encounter-Bethe (BEB) model of Kim and Rudd (Phys. Rev. A 50, 3954), a formula with no fitted constant, on the binding and kinetic energies of Hartree–Fock orbitals from PySCF 2.15.1. Those are in def2-TZVP. The level with the largest share (99%) of the orbital that ωB97X-D3(BJ)'s ion lacks is moved to ωB97M-V's vertical ionisation energy, as is any that lies above that, and the others keep Hartree–Fock's energies, which are often too deep. The rates depend strongly on those levels, so they're rougher than the peak. It's the total over all the ions that a collision gives, but leaves out excitation followed by autoionisation. Orbitals of like energies are listed together. Atoms beyond Ne have that basis uncontracted, and SBKJC core potentials, after Huo and Kim (Chem. Phys. Lett. 319, 576). Ionisation from those cores is left out.", "on_G₀W₀'s_levels": "The same sum, on ωB97X-D3(BJ)'s orbitals in that basis, with their binding energies from PySCF's G₀W₀ (density-fitted, by analytic continuation), and with no level moved. Each estimates a band of the photoelectron spectrum, without spin–orbit coupling, though beyond about 20 eV a real band often breaks up into satellites. Levels that DFT puts deeper than 40 eV only keep DFT's energies, and are marked so. A level's make-up is Löwdin's, in the free atoms' orbitals. Each spin has levels of its own, which only roughly stand for the ion's multiplets.", "dipole_and_polarisability": "ωB97M-V without its VV10 term, in PySCF, with all electrons in x2c-TZVPPall and diffuse functions. The polarisability is the electronic part alone, from the dipole in small static fields."}, "checks_against_measurements": ["On 1 measured peak cross section of a transition metal's compound, BEB on Hartree–Fock's levels is off by 0.30 Å² (2.0%), but that is too few to judge. BEB on G₀W₀'s levels is off by 9.7%.", "The rates, and the cross sections away from the peak, aren't checked.", "On 23 measured first photoelectron bands of transition metals' compounds (mostly closed shells), G₀W₀ is off by a mean of 0.25 eV (2.6%) and at most 0.7 eV, which passes the limit of 5% that was set beforehand. Their deeper levels aren't checked.", "On 16 measured polarisabilities (of hydrides, halides, three metallocenes and OsO4), ωB97M-V is off by a mean of 0.31 Å³ (3.6%), which passes the limit of 6% that was set beforehand, as do its trends. It had no case like this one, so this counts as unchecked."], "vertical_ionisation_energy_eV": {"ωB97M-V": 7.25, "PBE0-D3(BJ)": 7.21, "r²SCAN-D4": 7.3, "B2GP-PLYP-D3(BJ)": 7.45, "CCSD(T)": 7.35}, "Hartree–Fock_orbitals_[binding_eV,kinetic_eV,electrons]": [[6.9, 42.7, 1, "moved to the ionisation energy"], [8.3, 47.1, 1], [9.6, 65.4, 2], [10.3, 73.9, 1], [10.7, 70.7, 3], [11.8, 76.3, 1], [12.4, 24.6, 2], [15.3, 17.2, 4], [17.1, 52.9, 4], [17.4, 49.4, 2], [21.6, 69.4, 2], [24.3, 10.6, 2], [40.7, 77.9, 2], [60.9, 65.0, 2], [63.1, 64.4, 2], [64.3, 64.7, 2], [99.1, 43.2, 1], [101.2, 43.0, 1], [309.3, 436.2, 2], [561.7, 794.4, 2]], "BEB_cross_section_Å²": {"8 eV": 0.0859, "10 eV": 0.503, "12 eV": 1.25, "15 eV": 2.68, "20 eV": 5.38, "30 eV": 9.29, "50 eV": 12.4, "70 eV": 13.1, "100 eV": 12.8, "200 eV": 10.4, "500 eV": 6.22, "1000 eV": 3.8}, "its_peak": {"eV": 76, "Å²": 13.1}, "BEB_rate_coefficient_for_Maxwellian_electrons_m³_per_s": {"kT = 2 eV": {"value": 6.9e-16, "with_the_methods'_highest_and_lowest_ionisation_energies": [6.5e-16, 7e-16]}, "kT = 3 eV": {"value": 4.1e-15, "with_the_methods'_highest_and_lowest_ionisation_energies": [4e-15, 4.2e-15]}, "kT = 5 eV": {"value": 2.2e-14, "with_the_methods'_highest_and_lowest_ionisation_energies": [2.1e-14, 2.2e-14]}, "kT = 10 eV": {"value": 9.8e-14, "with_the_methods'_highest_and_lowest_ionisation_energies": [9.7e-14, 9.8e-14]}}, "on_G₀W₀'s_levels": {"G₀W₀_levels_[binding_eV,kinetic_eV,electrons,make-up]": [[7.0, 46.6, 1, "55% Rh 4d, 35% Rh 5s"], [7.6, 47.8, 1, "54% Rh 4d, 33% Rh 5s"], [8.2, 72.9, 1, "100% Rh 4d"], [8.4, 65.7, 2, "85% Rh 4d"], [8.7, 73.6, 1, "100% Rh 4d"], [9.0, 67.3, 2, "87% Rh 4d"], [9.3, 75.1, 1, "100% Rh 4d"], [11.7, 25.0, 2, "62% P 3p"], [14.6, 17.2, 4, "49% H 1s, 46% P 3p"], [15.4, 52.5, 5, "49% O 2p, 26% C 2p"], [15.6, 53.6, 1, "66% O 2p, 29% C 2p"], [18.6, 68.5, 2, "50% O 2p, 21% C 2s"], [21.7, 10.6, 2, "57% P 3s, 36% H 1s"], [34.6, 79.0, 2, "58% O 2s"], [55.1, 65.1, 4, "99% Rh 4p", "DFT's"], [56.1, 65.4, 2, "100% Rh 4p", "DFT's"], [88.8, 43.8, 2, "97% Rh 4s", "DFT's"], [282.6, 435.4, 2, "99% C 1s", "DFT's"], [524.9, 793.7, 2, "100% O 1s", "DFT's"]], "BEB_cross_section_Å²": {"8 eV": 0.155, "10 eV": 1.09, "12 eV": 2.27, "15 eV": 4.09, "20 eV": 7.42, "30 eV": 11.8, "50 eV": 15.1, "70 eV": 15.7, "100 eV": 15.2, "200 eV": 12.1, "500 eV": 7.19, "1000 eV": 4.38}, "its_peak": {"eV": 71, "Å²": 15.7}, "BEB_rate_coefficient_for_Maxwellian_electrons_m³_per_s": {"kT = 2 eV": 1.2e-15, "kT = 3 eV": 6.6e-15, "kT = 5 eV": 3.1e-14, "kT = 10 eV": 1.3e-13}, "agreement": "Its first level, at 6.98 eV, is 4% below ωB97M-V's vertical ionisation energy without its spin–orbit shift. Its peak is 20% above that on Hartree–Fock's levels, and its rate at kT = 3 eV is 60% above theirs."}, "in_ωB97M-V": {"dipole_moment_D": 3.3, "mean_polarisability_Å³": 13.2}, "atoms_in_ωB97X-D3(BJ)_Å": "Rh 0.000 0.000 0.000; C -0.008 -0.576 -1.820; O -0.003 -0.916 -2.906; P 0.070 0.719 2.195; H 0.320 2.076 2.479; H 1.020 0.176 3.081; H -1.056 0.569 3.030", "run_times": ["ωB97X-D3(BJ) relaxations of a neutral species, with its vibrations, and its single points in four functionals and with spin–orbit coupling, and its ions at that structure, its Hartree–Fock orbitals and its dipole in small fields, in PySCF (7 atoms): 1,412 s on 4 vCPUs (AMD EPYC).", "ωB97X-D3(BJ) single points of a neutral and its cation, with the neutral's Hartree–Fock orbitals and G0W0 levels, in PySCF (7 atoms): 117 s on 4 vCPUs (AMD EPYC)."]}